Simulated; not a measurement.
{"formula": "(H3O)Br·3H2O", "space_group": "P2_1", "property": "electric field gradients and quadrupole couplings", "method": {"name": "r²SCAN+rVV10", "program": "dft", "known_error": "In our tests on 74 crystals, 83 quadrupole couplings of various elements lay typically 10% from the measured ones, and within 25% four times in five, though small ones can be far off."}, "notes": ["The gradients are for atoms at rest. Vzz is the tensor's principal value of largest size. A coupling is the size of eQVzz/h, for the isotope's tabulated quadrupole moment Q (Stone, IAEA, INDC(NDS)-0833, 2021). A site's number counts its element's sites in the structure's order.", "Our tests had no ²H. Where water or a CH₃, NH₃ or NH₄ group turns, a measured coupling is an average, and can be far smaller.", "The remaining notes are on the crystal's structure and ground state.", "In a crystal of molecules, the gap in r²SCAN+rVV10 was typically 35 to 45% narrower than by G₀W₀ in our tests."], "caution": "Some of these results are doubtful; see the notes after them.", "structure": {"cell": {"a": 6.88, "b": 11.243, "c": 7.173, "beta": 110.77}, "sites": [["O", "2a", 0.0015, 0, 0.3022], ["O", "2a", 0.1155, 0.2196, 0.7991], ["O", "2a", 0.1948, 0.2103, 0.456], ["O", "2a", 0.2221, 0.8486, 0.556], ["O", "2a", 0.245, 0.7181, 0.0033], ["O", "2a", 0.3909, 0.6896, 0.4104], ["O", "2a", 0.4444, 0.2196, 0.0928], ["O", "2a", 0.4613, 0.9874, 0.8063], ["H", "2a", 0.0056, 0.4852, 0.8351], ["H", "2a", 0.0545, 0.1413, 0.8034], ["H", "2a", 0.1174, 0.1411, 0.3828], ["H", "2a", 0.1323, 0.9036, 0.4463], ["H", "2a", 0.143, 0.4931, 0.7034], ["H", "2a", 0.1452, 0.2197, 0.6738], ["H", "2a", 0.1454, 0.2801, 0.3715], ["H", "2a", 0.165, 0.7921, 0.9727], ["H", "2a", 0.2883, 0.707, 0.1485], ["H", "2a", 0.2953, 0.7876, 0.4981], ["H", "2a", 0.3049, 0.2218, 0.9658], ["H", "2a", 0.3279, 0.9022, 0.6632], ["H", "2a", 0.371, 0.6114, 0.4602], ["H", "2a", 0.394, 0.475, 0.1832], ["H", "2a", 0.4232, 0.7229, 0.9527], ["H", "2a", 0.4525, 0.1404, 0.157], ["H", "2a", 0.4556, 0.1993, 0.5422], ["H", "2a", 0.4619, 0.9729, 0.9411], ["Br", "2a", 0.0553, 0.4514, 0.1641], ["Br", "2a", 0.4747, 0.4621, 0.7185]], "relaxed_in": "r²SCAN+rVV10", "starting_structure": "a calculated one from the Materials Project"}, "values": {"sites": {"O1": {"Vzz_1e21_V_per_m2": -12.3, "asymmetry": 0.84, "isotope": "17O", "quadrupole_coupling_size_MHz": 7.63, "highest_NQR_line_MHz": 2.07}, "O2": {"Vzz_1e21_V_per_m2": -12.3, "asymmetry": 0.82, "isotope": "17O", "quadrupole_coupling_size_MHz": 7.61, "highest_NQR_line_MHz": 2.07}, "O3": {"Vzz_1e21_V_per_m2": -12.8, "asymmetry": 0.85, "isotope": "17O", "quadrupole_coupling_size_MHz": 7.91, "highest_NQR_line_MHz": 2.15}, "O4": {"Vzz_1e21_V_per_m2": -12.0, "asymmetry": 0.1, "isotope": "17O", "quadrupole_coupling_size_MHz": 7.42, "highest_NQR_line_MHz": 2.22}, "O5": {"Vzz_1e21_V_per_m2": -12.9, "asymmetry": 0.77, "isotope": "17O", "quadrupole_coupling_size_MHz": 7.97, "highest_NQR_line_MHz": 2.19}, "O6": {"Vzz_1e21_V_per_m2": -12.0, "asymmetry": 0.86, "isotope": "17O", "quadrupole_coupling_size_MHz": 7.42, "highest_NQR_line_MHz": 2.01}, "O7": {"Vzz_1e21_V_per_m2": -11.4, "asymmetry": 0.42, "isotope": "17O", "quadrupole_coupling_size_MHz": 7.05, "highest_NQR_line_MHz": 2.05}, "O8": {"Vzz_1e21_V_per_m2": -13.4, "asymmetry": 0.78, "isotope": "17O", "quadrupole_coupling_size_MHz": 8.27, "highest_NQR_line_MHz": 2.27}, "H1": {"Vzz_1e21_V_per_m2": 3.49, "asymmetry": 0.11, "isotope": "2H", "quadrupole_coupling_size_MHz": 0.241, "highest_NQR_line_MHz": 0.187}, "H2": {"Vzz_1e21_V_per_m2": 3.59, "asymmetry": 0.1, "isotope": "2H", "quadrupole_coupling_size_MHz": 0.248, "highest_NQR_line_MHz": 0.192}, "H3": {"Vzz_1e21_V_per_m2": 3.3, "asymmetry": 0.11, "isotope": "2H", "quadrupole_coupling_size_MHz": 0.228, "highest_NQR_line_MHz": 0.177}, "H4": {"Vzz_1e21_V_per_m2": 2.1, "asymmetry": 0.15, "isotope": "2H", "quadrupole_coupling_size_MHz": 0.145, "highest_NQR_line_MHz": 0.114}, "H5": {"Vzz_1e21_V_per_m2": 3.42, "asymmetry": 0.11, "isotope": "2H", "quadrupole_coupling_size_MHz": 0.237, "highest_NQR_line_MHz": 0.184}, "H6": {"Vzz_1e21_V_per_m2": 3.05, "asymmetry": 0.13, "isotope": "2H", "quadrupole_coupling_size_MHz": 0.21, "highest_NQR_line_MHz": 0.164}, "H7": {"Vzz_1e21_V_per_m2": 3.74, "asymmetry": 0.11, "isotope": "2H", "quadrupole_coupling_size_MHz": 0.258, "highest_NQR_line_MHz": 0.2}, "H8": {"Vzz_1e21_V_per_m2": 3.65, "asymmetry": 0.11, "isotope": "2H", "quadrupole_coupling_size_MHz": 0.252, "highest_NQR_line_MHz": 0.196}, "H9": {"Vzz_1e21_V_per_m2": 3.24, "asymmetry": 0.12, "isotope": "2H", "quadrupole_coupling_size_MHz": 0.224, "highest_NQR_line_MHz": 0.174}, "H10": {"Vzz_1e21_V_per_m2": 2.02, "asymmetry": 0.15, "isotope": "2H", "quadrupole_coupling_size_MHz": 0.139, "highest_NQR_line_MHz": 0.11}, "H11": {"Vzz_1e21_V_per_m2": 1.19, "asymmetry": 0.31, "isotope": "2H", "quadrupole_coupling_size_MHz": 0.082, "highest_NQR_line_MHz": 0.068}, "H12": {"Vzz_1e21_V_per_m2": 1.57, "asymmetry": 0.16, "isotope": "2H", "quadrupole_coupling_size_MHz": 0.108, "highest_NQR_line_MHz": 0.086}, "H13": {"Vzz_1e21_V_per_m2": 3.73, "asymmetry": 0.09, "isotope": "2H", "quadrupole_coupling_size_MHz": 0.258, "highest_NQR_line_MHz": 0.199}, "H14": {"Vzz_1e21_V_per_m2": 3.54, "asymmetry": 0.12, "isotope": "2H", "quadrupole_coupling_size_MHz": 0.245, "highest_NQR_line_MHz": 0.191}, "H15": {"Vzz_1e21_V_per_m2": 1.08, "asymmetry": 0.16, "isotope": "2H", "quadrupole_coupling_size_MHz": 0.075, "highest_NQR_line_MHz": 0.059}, "H16": {"Vzz_1e21_V_per_m2": 3.02, "asymmetry": 0.1, "isotope": "2H", "quadrupole_coupling_size_MHz": 0.209, "highest_NQR_line_MHz": 0.162}, "H17": {"Vzz_1e21_V_per_m2": 2.89, "asymmetry": 0.13, "isotope": "2H", "quadrupole_coupling_size_MHz": 0.2, "highest_NQR_line_MHz": 0.156}, "H18": {"Vzz_1e21_V_per_m2": 3.62, "asymmetry": 0.1, "isotope": "2H", "quadrupole_coupling_size_MHz": 0.25, "highest_NQR_line_MHz": 0.194}, "Br1": {"Vzz_1e21_V_per_m2": 2.59, "asymmetry": 0.44, "Vzz_axis": "at 76° to the line to its nearest atom, an H", "isotope": "79Br", "quadrupole_coupling_size_MHz": 19.3, "highest_NQR_line_MHz": 9.98}, "Br2": {"Vzz_1e21_V_per_m2": -1.58, "asymmetry": 0.78, "Vzz_axis": "towards a neighbouring H", "isotope": "79Br", "quadrupole_coupling_size_MHz": 11.8, "highest_NQR_line_MHz": 6.46}}}, "ground_state": {"method": "r²SCAN+rVV10", "program": "dft", "energy_above_hull_meV_per_atom": 0, "magnetic_order": "none"}, "notes_on_the_results": {"notes": ["By Löwdin's projections, Br1's p orbital along the axis of Vzz holds 1.85 electrons, and the two across it 1.88 each on average; Br2's p orbital along the axis of Vzz holds 1.89 electrons, and the two across it 1.87 each on average. These counts move charge from anions to cations, so they compare only between sites with like neighbours, and to about 0.03 electron. In our tests an imbalance of under 0.2 electron followed the gradient poorly.", "Where the asymmetry is near 1, Vzz's sign and axis say little.", "The remaining notes are on the crystal's structure and ground state.", "The crystal's relaxation began in space group P1 with 56 atoms in the primitive cell, and ended within 0.03 Å of the higher symmetry of space group P2_1.", "Learned potentials relaxed some other structures of this formula and put them higher, and DFT didn't calculate them, so one may still be lower."]}, "run_times": {"this_property": ["r²SCAN+rVV10 single point with electric field gradients (56 atoms, 80 k-points): 40 s on 16 vCPUs (Intel Xeon).", "r²SCAN+rVV10 single point (56 atoms, 80 k-points): 82 s on 16 vCPUs (Intel Xeon).", "Together these used 33 vCPU-minutes."]}}